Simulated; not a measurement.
{"formula": "Pd3Au4Bi", "space_group": "Immm", "property": "Mössbauer parameters", "of": {"nucleus": "197Au"}, "method": {"name": "r²SCAN", "program": "dft", "known_error": "Those of linear gold(I) were 11 to 38% too small, and those of square-planar gold(III) up to 1.9 mm/s off, most of all where the measured one is near zero."}, "notes": ["Spin–orbit coupling is left out, which can move the gradients at and beside Au and Bi. In our tests it moved some heavy elements' by next to nothing, and Bi's in Bi₂Se₃ by over half.", "Where the asymmetry is near 1, the signs and Vzz's axis say little."], "values": {"sites": {"Au1": {"isomer_shift_mm_per_s": null, "quadrupole_splitting_mm_per_s": -0.43, "Vzz_1e21_V_per_m2": -4.05, "asymmetry": 0.2, "Vzz_axis": "along a"}, "Au2": {"isomer_shift_mm_per_s": null, "quadrupole_splitting_mm_per_s": 1.41, "Vzz_1e21_V_per_m2": 12.0, "asymmetry": 0.82, "Vzz_axis": "along b"}}}, "structure": {"cell": {"a": 4.731, "b": 4.903, "c": 12.217}, "sites": [["Pd", "2a", 0, 0, 0], ["Pd", "4j", 0.5, 0, 0.3744], ["Au", "4i", 0, 0, 0.2421], ["Au", "4j", 0.5, 0, 0.1297], ["Bi", "2c", 0.5, 0.5, 0]], "relaxed_in": "r²SCAN", "starting_structure": "a calculated one from the Alexandria database"}, "ground_state": {"method": "r²SCAN", "program": "dft", "energy_above_hull_meV_per_atom": 87, "magnetic_order": "none"}, "notes_on_the_results": {"notes": ["The parameters are for atoms at rest. Velocities are for the γ ray of 77.3 keV. The splitting has the sign of eQVzz, for the ground level's tabulated quadrupole moment Q of +547 mb (Stone, IAEA, INDC(NDS)-0833, 2021). A site's number counts its element's sites in the structure's order.", "At Au1 the isomer shift comes out as +0.18 mm/s.", "At Au2 the isomer shift comes out as +0.90 mm/s.", "By Löwdin's projections in the DFT code, Au1's d orbitals hold 9.75 electrons, and dxy + dx²−y² − (dxz + dyz)/2 − dz² is 0.00, with z along the axis of Vzz; Au2's d orbitals hold 9.73 electrons, and dxy + dx²−y² − (dxz + dyz)/2 − dz² is +0.02, with z along the axis of Vzz. These counts move charge from anions to cations, so they compare only between sites with like neighbours, and to about 0.03 electron. A positive imbalance makes Vzz more positive, but uneven p orbitals, which aren't counted, often outweigh it.", "The isomer shift is against a source in Pt, from the density at the nucleus by a straight line that is fitted to the measured shifts of 12 sites. It misses those by nearly a fifth of their range, so the shift isn't given as a value."]}, "run_times": {"this_property": ["r²SCAN single point with electric field gradients (8 atoms, 3,087 k-points): 96 s on 4 vCPUs (Intel Xeon).", "r²SCAN single point with electric field gradients on a coarser k-mesh as a check (8 atoms, 1,600 k-points): 1.7 min on 4 vCPUs (Intel Xeon).", "r²SCAN single point (8 atoms, 768 k-points): 83 s on 4 vCPUs (Intel Xeon).", "Together these used 19 vCPU-minutes."]}}